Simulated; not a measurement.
{"formula": "Mg5Au2In2", "space_group": "Cmce", "property": "relaxed structure and formation energy", "method": {"name": "r²SCAN", "program": "dft", "known_error": "On alloys and other crystals with few anions or none in our tests, it missed measured formation enthalpies by 0.05 eV per atom and volumes by 1.5% on average. Its competing phases and elements may have used any of our builds. Put on one zero, their energies agreed within 0.13 meV per atom in nine of ten, but about one magnetic run in fifty ended in another state."}, "notes": ["A learned potential took the relaxation's first steps, and DFT finished it. No distortion of lower symmetry was looked for, except any that an order of spins or orbitals brings, so the crystal may be unstable against one.", "The values with spin–orbit coupling rest on a further run, with no atom moved. All the others leave it out.", "The hull is built from a list of measured and predicted phases of these elements, in the same method. Most of those were relaxed by a learned potential and then loosely by DFT, which in a few left the potential's cell as it was.", "In our tests the cohesive energies of 22 transition metals missed by 0.4 eV per atom on average, and a compound carries its elements' errors in proportion.", "The states at the Fermi level are averaged over about 0.1 eV.", "A label such as Mg1 counts that element's sites, in the structure's order.", "The formation energy is relative to hcp Mg, fcc Au and tetragonal In.", "Our list of phases has no other structure of this formula, so none was compared."], "values": {"formation_energy_eV_per_atom": -0.303, "energy_above_hull_meV_per_atom": 74, "cohesive_energy_eV_per_atom": 2.55, "band_gap_eV": 0.0, "states_at_fermi_level_per_eV_per_atom": 0.36, "unenhanced_sommerfeld_coefficient_mJ_per_K2_per_mol_of_atoms": 0.85, "density_g_per_cm3": 6.26, "volume_Å3_per_atom": 21.97, "magnetic_order": "none", "formation_energy_with_spin_orbit_eV_per_atom": -0.312, "band_gap_with_spin_orbit_eV": 0.0, "states_at_fermi_level_with_spin_orbit_per_eV_per_atom": 0.36, "dimensions_of_bonding": 3, "is_polar": false, "nearest_neighbours_Å": {"Mg–Au": 2.69, "Mg–In": 2.97}, "neighbours": {"Mg1": "4 Au (2 at 2.84 and 2 at 2.86 Å), 2 In at 3.14 Å and 8 Mg (4 at 3.24 and 4 at 3.26 Å)", "Mg2": "3 Au (1 at 2.69, 1 at 2.80 and 1 at 2.82 Å), 3 In (1 at 2.97, 1 at 3.09 and 1 at 3.11 Å) and 4 Mg at 3.24 to 3.45 Å", "Au": "8 Mg at 2.69 to 2.86 Å and 1 Au at 2.88 Å", "In": "7 Mg at 2.97 to 3.14 Å"}, "shortest_distances_of_other_pairs_Å": {"In–In": 3.81}, "lowest_mixture_of_other_formulas": [{"formula": "Mg3Au", "space_group": "P6_3cm", "share_of_atoms": 0.444, "formation_energy_eV_per_atom": -0.434, "structure_is_from": "the Materials Project"}, {"formula": "MgAuIn", "space_group": "F-43m", "share_of_atoms": 0.333, "formation_energy_eV_per_atom": -0.464, "structure_is_from": "Alexandria"}, {"formula": "MgIn", "space_group": "P4/mmm", "share_of_atoms": 0.222, "formation_energy_eV_per_atom": -0.136, "structure_is_from": "the Materials Project"}], "energy_above_that_mixture_meV_per_atom": 74}, "structure": {"cell": {"a": 14.611, "b": 7.339, "c": 7.377}, "sites": [["Mg", "4a", 0, 0, 0], ["Mg", "16g", 0.118, 0.1613, 0.3361], ["Au", "8f", 0, 0.1384, 0.6382], ["In", "8d", 0.2152, 0, 0]], "relaxed_in": "r²SCAN", "before_relaxation": {"source": "a calculated one from the Alexandria database", "space_group": "Cmce", "cell": {"a": 14.893, "b": 7.384, "c": 7.37}, "sites": [["Mg", "4a", 0, 0, 0], ["Mg", "16g", 0.1186, 0.162, 0.3365], ["Au", "8f", 0, 0.1388, 0.6397], ["In", "8d", 0.2154, 0, 0]]}}, "notes_on_the_results": {"notes": ["No moments survive from a start with parallel spins."]}, "run_times": {"relaxation_and_ground_state": ["The learned potential PET-MAD, first guess at the structure, which DFT may not use (18 atoms): 11 s on 4 vCPUs (Intel Xeon).", "r²SCAN single point, 2 runs (18 atoms): 20 s (90 k-points, light settings) and 39 s (36 k-points, spin-polarised) on 4 vCPUs (Intel Xeon).", "r²SCAN single point, 2 runs (18 atoms): 6 s (90 k-points, spin-polarised, light settings) and 23 s (256 k-points) on 16 vCPUs.", "r²SCAN relaxation, 2 runs (18 atoms): 32 s (90 k-points, 7 steps) and 47 s (256 k-points, 6 steps) on 16 vCPUs (Intel Xeon).", "r²SCAN single point with band energies (18 atoms, 144 k-points, bands at 127 k-points): 11 s on 16 vCPUs (AMD EPYC).", "r²SCAN single point with density of states (18 atoms, 48 k-points, 384-point k-mesh for the density of states): 8 s on 16 vCPUs (AMD EPYC).", "r²SCAN+SOC single point with density of states (18 atoms, 48 k-points, 384-point k-mesh for the density of states): 76 s on 16 vCPUs (Intel Xeon).", "Together these used 59 vCPU-minutes."]}}